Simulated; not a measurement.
{"series": "H, at the dangling bond that H109 leaves in a stack of SiO₂ on relaxed Si₀.₇₅Ge₀.₂₅(001), and in stacks of the same bonding, by the channel's share of Ge", "what_changes": "the channel's share of Ge", "about": "These values are gathered from the members' own records, and the series may have further members that aren't given here. A pair of members is compared in the methods that have both. The methods disagree on it if two put it in opposite orders, each by more than any stated margin, and it's otherwise too close to tell if one is within that margin. Signs are counted likewise. A percentage is null where the mean size is within the margin. Agreement between methods doesn't show that they're right.", "quantities": [{"quantity": "the binding energy against the free atoms or radicals, in eV, with the Fermi level at mid-gap in the material that each member names", "methods_and_checks": [{"for": ["25%: a dangling bond on Ge, backed by three Si, with Si₀.₇₅Ge₀.₂₅"], "about": "Plane-wave PAW DFT, with waves that fade out about a cutoff of 510 eV and end at 561, the one k-point (¼, ¼, ¼) and 0.01 eV of Gaussian smearing. The meta-GGA r²SCAN and the screened hybrid HSE06 each relaxed all the atoms, at a fixed lattice. The learned potential PET-MAD proposed the forms. Each defect is in its lowest held charge, and a group such as OH is whole unless a note says otherwise. A layer's band edges are calculated apart, in the same functional on a k-mesh, and lined up by the potential at its inner atoms. They are the bulk material's, and lack a thin layer's confinement, though a monolayer's are those of the lone sheet. A crystal's have r²SCAN's shift from spin–orbit coupling, which nothing else has, and a glass's lie in the tails of its bands. Against 10 measured activation energies of H₂'s reaction with dangling bonds and of the H's loss, with zero-point terms, HSE06 was 0.35 eV off on average (16% of their size). That missed our marks, but beat predicting no change between like cases. The others' mean misses were: HISS 0.36 eV (17%), r²SCAN 0.39 eV (18%). At the Si and Ge of a channel, its barriers counted from H₂ in the gas were on average 0.33 eV too low (21%), and its energies to free an H atom 0.48 eV too high (18%). Some of the measured barriers count from H₂ dissolved in the oxide, which could move that first error by 0.1 eV (6%) either way. Those are all in Si, SiGe, SiC or SiO₂, and no other material's, passivant's or step's energy was checked. r²SCAN's anharmonic X–H stretches were on average 2.6% from 12 measured ones, some of them on free surfaces. That failed our check, as it did no better between like cases than predicting no change. Against 10 measured levels of dangling bonds at Si and SiC under SiO₂, HSE06 was 0.58 eV off on average (28% of the gap). That failed our check, as it did no better between like cases than predicting no change. On Si its +1/0 levels were on average 0.31 eV too low (28%), and its 0/−1 levels 0.13 eV too high (12%). On SiC those of a C adatom over a second-layer C, which may not be the measured centre, were 2.01 eV too high (62%). Against 46 measured levels of main-group defects in bulk crystals, placed in the middle of such stacks' channels, HSE06 gave a value for 43, and was 0.13 eV off on average (7% of the gap). That missed our marks, but beat predicting no change between like cases. Against 24 measured levels of transition metals placed likewise, HSE06 was 0.18 eV off on average (13% of the gap). That passed our check. Against 9 measured levels in insulators, which are less surely assigned, HSE06 gave a value for 7, and was 0.54 eV off on average (8% of the insulator's calculated gap), mostly too low. That missed our marks, but beat predicting no change between like cases. Against 36 measured valence offsets at insulators, HSE06 was 0.73 eV off on average (36% of their size), mostly too low. That missed our marks, but beat predicting no change between like cases. HSE06's isotropic hyperfine couplings were a median of 22% from 9 measured ones. That missed our marks, but beat predicting no change between like cases. On SiO₂ on relaxed Si₀.₇₅Ge₀.₂₅(001): The alloy's order has two planes of pure Si and two of half Ge in turn, which a trend with depth will follow."}, {"for": ["50%: a dangling bond on Ge, backed by two Si and one Ge, with Si₀.₅Ge₀.₅"], "about": "Plane-wave PAW DFT, with waves that fade out about a cutoff of 510 eV and end at 561, the one k-point (¼, ¼, ¼) and 0.01 eV of Gaussian smearing. The meta-GGA r²SCAN and the screened hybrid HSE06 each relaxed all the atoms, at a fixed lattice. The learned potential PET-MAD proposed the forms. Each defect is in its lowest held charge, and a group such as OH is whole unless a note says otherwise. A layer's band edges are calculated apart, in the same functional on a k-mesh, and lined up by the potential at its inner atoms. They are the bulk material's, and lack a thin layer's confinement, though a monolayer's are those of the lone sheet. A crystal's have r²SCAN's shift from spin–orbit coupling, which nothing else has, and a glass's lie in the tails of its bands. Against 10 measured activation energies of H₂'s reaction with dangling bonds and of the H's loss, with zero-point terms, HSE06 was 0.35 eV off on average (16% of their size). That missed our marks, but beat predicting no change between like cases. The others' mean misses were: HISS 0.36 eV (17%), r²SCAN 0.39 eV (18%). At the Si and Ge of a channel, its barriers counted from H₂ in the gas were on average 0.33 eV too low (21%), and its energies to free an H atom 0.48 eV too high (18%). Some of the measured barriers count from H₂ dissolved in the oxide, which could move that first error by 0.1 eV (6%) either way. Those are all in Si, SiGe, SiC or SiO₂, and no other material's, passivant's or step's energy was checked. r²SCAN's anharmonic X–H stretches were on average 2.6% from 12 measured ones, some of them on free surfaces. That failed our check, as it did no better between like cases than predicting no change. Against 10 measured levels of dangling bonds at Si and SiC under SiO₂, HSE06 was 0.58 eV off on average (28% of the gap). That failed our check, as it did no better between like cases than predicting no change. On Si its +1/0 levels were on average 0.31 eV too low (28%), and its 0/−1 levels 0.13 eV too high (12%). On SiC those of a C adatom over a second-layer C, which may not be the measured centre, were 2.01 eV too high (62%). Against 46 measured levels of main-group defects in bulk crystals, placed in the middle of such stacks' channels, HSE06 gave a value for 43, and was 0.13 eV off on average (7% of the gap). That missed our marks, but beat predicting no change between like cases. Against 24 measured levels of transition metals placed likewise, HSE06 was 0.18 eV off on average (13% of the gap). That passed our check. Against 9 measured levels in insulators, which are less surely assigned, HSE06 gave a value for 7, and was 0.54 eV off on average (8% of the insulator's calculated gap), mostly too low. That missed our marks, but beat predicting no change between like cases. Against 36 measured valence offsets at insulators, HSE06 was 0.73 eV off on average (36% of their size), mostly too low. That missed our marks, but beat predicting no change between like cases. HSE06's isotropic hyperfine couplings were a median of 22% from 9 measured ones. That missed our marks, but beat predicting no change between like cases. For SiO₂ on relaxed Si₀.₅Ge₀.₅(001), the HSE06 barrier for electrons from Si₀.₅Ge₀.₅ into amorphous SiO₂, as a mean over its interfaces, is 0.82 eV (27%) under one laboratory's measurement. "}, {"for": ["75%: a dangling bond on Ge, backed by two Ge and one Si, with Si₀.₂₅Ge₀.₇₅"], "about": "Plane-wave PAW DFT, with waves that fade out about a cutoff of 510 eV and end at 561, the one k-point (¼, ¼, ¼) and 0.01 eV of Gaussian smearing. The meta-GGA r²SCAN and the screened hybrid HSE06 each relaxed all the atoms, at a fixed lattice. The learned potential PET-MAD proposed the forms. Each defect is in its lowest held charge, and a group such as OH is whole unless a note says otherwise. A layer's band edges are calculated apart, in the same functional on a k-mesh, and lined up by the potential at its inner atoms. They are the bulk material's, and lack a thin layer's confinement, though a monolayer's are those of the lone sheet. A crystal's have r²SCAN's shift from spin–orbit coupling, which nothing else has, and a glass's lie in the tails of its bands. Against 10 measured activation energies of H₂'s reaction with dangling bonds and of the H's loss, with zero-point terms, HSE06 was 0.35 eV off on average (16% of their size). That missed our marks, but beat predicting no change between like cases. The others' mean misses were: HISS 0.36 eV (17%), r²SCAN 0.39 eV (18%). At the Si and Ge of a channel, its barriers counted from H₂ in the gas were on average 0.33 eV too low (21%), and its energies to free an H atom 0.48 eV too high (18%). Some of the measured barriers count from H₂ dissolved in the oxide, which could move that first error by 0.1 eV (6%) either way. Those are all in Si, SiGe, SiC or SiO₂, and no other material's, passivant's or step's energy was checked. r²SCAN's anharmonic X–H stretches were on average 2.6% from 12 measured ones, some of them on free surfaces. That failed our check, as it did no better between like cases than predicting no change. Against 10 measured levels of dangling bonds at Si and SiC under SiO₂, HSE06 was 0.58 eV off on average (28% of the gap). That failed our check, as it did no better between like cases than predicting no change. On Si its +1/0 levels were on average 0.31 eV too low (28%), and its 0/−1 levels 0.13 eV too high (12%). On SiC those of a C adatom over a second-layer C, which may not be the measured centre, were 2.01 eV too high (62%). Against 46 measured levels of main-group defects in bulk crystals, placed in the middle of such stacks' channels, HSE06 gave a value for 43, and was 0.13 eV off on average (7% of the gap). That missed our marks, but beat predicting no change between like cases. Against 24 measured levels of transition metals placed likewise, HSE06 was 0.18 eV off on average (13% of the gap). That passed our check. Against 9 measured levels in insulators, which are less surely assigned, HSE06 gave a value for 7, and was 0.54 eV off on average (8% of the insulator's calculated gap), mostly too low. That missed our marks, but beat predicting no change between like cases. Against 36 measured valence offsets at insulators, HSE06 was 0.73 eV off on average (36% of their size), mostly too low. That missed our marks, but beat predicting no change between like cases. HSE06's isotropic hyperfine couplings were a median of 22% from 9 measured ones. That missed our marks, but beat predicting no change between like cases. For SiO₂ on relaxed Si₀.₂₅Ge₀.₇₅(001), the HSE06 barrier for electrons from Si₀.₂₅Ge₀.₇₅ into amorphous SiO₂, as a mean over its interfaces, is 0.81 eV (26%) under one laboratory's measurement. On SiO₂ on relaxed Si₀.₂₅Ge₀.₇₅(001): The alloy's order has two planes of pure Ge and two of half Ge in turn, which a trend with depth will follow."}], "members": [{"member": "25%: a dangling bond on Ge, backed by three Si, with Si₀.₇₅Ge₀.₂₅", "note": "At mid-gap HSE06 has the charge −1 when bare, and 0 with the passivant.", "HSE06": 3.1, "HISS": 3.36, "r²SCAN": 3.05}, {"member": "50%: a dangling bond on Ge, backed by two Si and one Ge, with Si₀.₅Ge₀.₅", "note": "At mid-gap HSE06 has the charge −1 when bare, and 0 with the passivant.", "HSE06": 2.97, "HISS": 3.21, "r²SCAN": 2.94}, {"member": "75%: a dangling bond on Ge, backed by two Ge and one Si, with Si₀.₂₅Ge₀.₇₅", "note": "At mid-gap HSE06 has the charge −1 when bare, and 0 with the passivant.", "HSE06": 2.87, "HISS": 3.1, "r²SCAN": 2.86}], "agreement": {"margin": 0.05, "all methods": {"on_each_member's_sign": {"agree": 3, "disagree": 0}, "on_each_pair's_order": {"agree": 3, "disagree": 0}}, "HISS against HSE06": {"on_each_member's_sign": {"agree": 3, "disagree": 0}, "on_each_pair's_order": {"agree": 3, "disagree": 0}, "mean_difference": 0.243, "mean_absolute_difference_as_percent_of_the_mean_size": 8.2, "mean_absolute_difference_in_changes_between_members_as_percent_of_their_mean_size": 13.0}, "r²SCAN against HSE06": {"on_each_member's_sign": {"agree": 3, "disagree": 0}, "on_each_pair's_order": {"agree": 3, "disagree": 0}, "mean_difference": -0.03, "mean_absolute_difference_as_percent_of_the_mean_size": 1.0, "mean_absolute_difference_in_changes_between_members_as_percent_of_their_mean_size": 17.4}}}, {"quantity": "the energy that passivation takes up, in eV, with atoms exchanged with their elements and the Fermi level at mid-gap in the material that each member names", "methods_and_checks": [{"for": ["25%: a dangling bond on Ge, backed by three Si, with Si₀.₇₅Ge₀.₂₅"], "about": "Plane-wave PAW DFT, with waves that fade out about a cutoff of 510 eV and end at 561, the one k-point (¼, ¼, ¼) and 0.01 eV of Gaussian smearing. The meta-GGA r²SCAN and the screened hybrid HSE06 each relaxed all the atoms, at a fixed lattice. The learned potential PET-MAD proposed the forms. Each defect is in its lowest held charge, and a group such as OH is whole unless a note says otherwise. A layer's band edges are calculated apart, in the same functional on a k-mesh, and lined up by the potential at its inner atoms. They are the bulk material's, and lack a thin layer's confinement, though a monolayer's are those of the lone sheet. A crystal's have r²SCAN's shift from spin–orbit coupling, which nothing else has, and a glass's lie in the tails of its bands. Against 10 measured activation energies of H₂'s reaction with dangling bonds and of the H's loss, with zero-point terms, HSE06 was 0.35 eV off on average (16% of their size). That missed our marks, but beat predicting no change between like cases. The others' mean misses were: HISS 0.36 eV (17%), r²SCAN 0.39 eV (18%). At the Si and Ge of a channel, its barriers counted from H₂ in the gas were on average 0.33 eV too low (21%), and its energies to free an H atom 0.48 eV too high (18%). Some of the measured barriers count from H₂ dissolved in the oxide, which could move that first error by 0.1 eV (6%) either way. Those are all in Si, SiGe, SiC or SiO₂, and no other material's, passivant's or step's energy was checked. r²SCAN's anharmonic X–H stretches were on average 2.6% from 12 measured ones, some of them on free surfaces. That failed our check, as it did no better between like cases than predicting no change. Against 10 measured levels of dangling bonds at Si and SiC under SiO₂, HSE06 was 0.58 eV off on average (28% of the gap). That failed our check, as it did no better between like cases than predicting no change. On Si its +1/0 levels were on average 0.31 eV too low (28%), and its 0/−1 levels 0.13 eV too high (12%). On SiC those of a C adatom over a second-layer C, which may not be the measured centre, were 2.01 eV too high (62%). Against 46 measured levels of main-group defects in bulk crystals, placed in the middle of such stacks' channels, HSE06 gave a value for 43, and was 0.13 eV off on average (7% of the gap). That missed our marks, but beat predicting no change between like cases. Against 24 measured levels of transition metals placed likewise, HSE06 was 0.18 eV off on average (13% of the gap). That passed our check. Against 9 measured levels in insulators, which are less surely assigned, HSE06 gave a value for 7, and was 0.54 eV off on average (8% of the insulator's calculated gap), mostly too low. That missed our marks, but beat predicting no change between like cases. Against 36 measured valence offsets at insulators, HSE06 was 0.73 eV off on average (36% of their size), mostly too low. That missed our marks, but beat predicting no change between like cases. HSE06's isotropic hyperfine couplings were a median of 22% from 9 measured ones. That missed our marks, but beat predicting no change between like cases. On SiO₂ on relaxed Si₀.₇₅Ge₀.₂₅(001): The alloy's order has two planes of pure Si and two of half Ge in turn, which a trend with depth will follow."}, {"for": ["50%: a dangling bond on Ge, backed by two Si and one Ge, with Si₀.₅Ge₀.₅"], "about": "Plane-wave PAW DFT, with waves that fade out about a cutoff of 510 eV and end at 561, the one k-point (¼, ¼, ¼) and 0.01 eV of Gaussian smearing. The meta-GGA r²SCAN and the screened hybrid HSE06 each relaxed all the atoms, at a fixed lattice. The learned potential PET-MAD proposed the forms. Each defect is in its lowest held charge, and a group such as OH is whole unless a note says otherwise. A layer's band edges are calculated apart, in the same functional on a k-mesh, and lined up by the potential at its inner atoms. They are the bulk material's, and lack a thin layer's confinement, though a monolayer's are those of the lone sheet. A crystal's have r²SCAN's shift from spin–orbit coupling, which nothing else has, and a glass's lie in the tails of its bands. Against 10 measured activation energies of H₂'s reaction with dangling bonds and of the H's loss, with zero-point terms, HSE06 was 0.35 eV off on average (16% of their size). That missed our marks, but beat predicting no change between like cases. The others' mean misses were: HISS 0.36 eV (17%), r²SCAN 0.39 eV (18%). At the Si and Ge of a channel, its barriers counted from H₂ in the gas were on average 0.33 eV too low (21%), and its energies to free an H atom 0.48 eV too high (18%). Some of the measured barriers count from H₂ dissolved in the oxide, which could move that first error by 0.1 eV (6%) either way. Those are all in Si, SiGe, SiC or SiO₂, and no other material's, passivant's or step's energy was checked. r²SCAN's anharmonic X–H stretches were on average 2.6% from 12 measured ones, some of them on free surfaces. That failed our check, as it did no better between like cases than predicting no change. Against 10 measured levels of dangling bonds at Si and SiC under SiO₂, HSE06 was 0.58 eV off on average (28% of the gap). That failed our check, as it did no better between like cases than predicting no change. On Si its +1/0 levels were on average 0.31 eV too low (28%), and its 0/−1 levels 0.13 eV too high (12%). On SiC those of a C adatom over a second-layer C, which may not be the measured centre, were 2.01 eV too high (62%). Against 46 measured levels of main-group defects in bulk crystals, placed in the middle of such stacks' channels, HSE06 gave a value for 43, and was 0.13 eV off on average (7% of the gap). That missed our marks, but beat predicting no change between like cases. Against 24 measured levels of transition metals placed likewise, HSE06 was 0.18 eV off on average (13% of the gap). That passed our check. Against 9 measured levels in insulators, which are less surely assigned, HSE06 gave a value for 7, and was 0.54 eV off on average (8% of the insulator's calculated gap), mostly too low. That missed our marks, but beat predicting no change between like cases. Against 36 measured valence offsets at insulators, HSE06 was 0.73 eV off on average (36% of their size), mostly too low. That missed our marks, but beat predicting no change between like cases. HSE06's isotropic hyperfine couplings were a median of 22% from 9 measured ones. That missed our marks, but beat predicting no change between like cases. For SiO₂ on relaxed Si₀.₅Ge₀.₅(001), the HSE06 barrier for electrons from Si₀.₅Ge₀.₅ into amorphous SiO₂, as a mean over its interfaces, is 0.82 eV (27%) under one laboratory's measurement. "}, {"for": ["75%: a dangling bond on Ge, backed by two Ge and one Si, with Si₀.₂₅Ge₀.₇₅"], "about": "Plane-wave PAW DFT, with waves that fade out about a cutoff of 510 eV and end at 561, the one k-point (¼, ¼, ¼) and 0.01 eV of Gaussian smearing. The meta-GGA r²SCAN and the screened hybrid HSE06 each relaxed all the atoms, at a fixed lattice. The learned potential PET-MAD proposed the forms. Each defect is in its lowest held charge, and a group such as OH is whole unless a note says otherwise. A layer's band edges are calculated apart, in the same functional on a k-mesh, and lined up by the potential at its inner atoms. They are the bulk material's, and lack a thin layer's confinement, though a monolayer's are those of the lone sheet. A crystal's have r²SCAN's shift from spin–orbit coupling, which nothing else has, and a glass's lie in the tails of its bands. Against 10 measured activation energies of H₂'s reaction with dangling bonds and of the H's loss, with zero-point terms, HSE06 was 0.35 eV off on average (16% of their size). That missed our marks, but beat predicting no change between like cases. The others' mean misses were: HISS 0.36 eV (17%), r²SCAN 0.39 eV (18%). At the Si and Ge of a channel, its barriers counted from H₂ in the gas were on average 0.33 eV too low (21%), and its energies to free an H atom 0.48 eV too high (18%). Some of the measured barriers count from H₂ dissolved in the oxide, which could move that first error by 0.1 eV (6%) either way. Those are all in Si, SiGe, SiC or SiO₂, and no other material's, passivant's or step's energy was checked. r²SCAN's anharmonic X–H stretches were on average 2.6% from 12 measured ones, some of them on free surfaces. That failed our check, as it did no better between like cases than predicting no change. Against 10 measured levels of dangling bonds at Si and SiC under SiO₂, HSE06 was 0.58 eV off on average (28% of the gap). That failed our check, as it did no better between like cases than predicting no change. On Si its +1/0 levels were on average 0.31 eV too low (28%), and its 0/−1 levels 0.13 eV too high (12%). On SiC those of a C adatom over a second-layer C, which may not be the measured centre, were 2.01 eV too high (62%). Against 46 measured levels of main-group defects in bulk crystals, placed in the middle of such stacks' channels, HSE06 gave a value for 43, and was 0.13 eV off on average (7% of the gap). That missed our marks, but beat predicting no change between like cases. Against 24 measured levels of transition metals placed likewise, HSE06 was 0.18 eV off on average (13% of the gap). That passed our check. Against 9 measured levels in insulators, which are less surely assigned, HSE06 gave a value for 7, and was 0.54 eV off on average (8% of the insulator's calculated gap), mostly too low. That missed our marks, but beat predicting no change between like cases. Against 36 measured valence offsets at insulators, HSE06 was 0.73 eV off on average (36% of their size), mostly too low. That missed our marks, but beat predicting no change between like cases. HSE06's isotropic hyperfine couplings were a median of 22% from 9 measured ones. That missed our marks, but beat predicting no change between like cases. For SiO₂ on relaxed Si₀.₂₅Ge₀.₇₅(001), the HSE06 barrier for electrons from Si₀.₂₅Ge₀.₇₅ into amorphous SiO₂, as a mean over its interfaces, is 0.81 eV (26%) under one laboratory's measurement. On SiO₂ on relaxed Si₀.₂₅Ge₀.₇₅(001): The alloy's order has two planes of pure Ge and two of half Ge in turn, which a trend with depth will follow."}], "members": [{"member": "25%: a dangling bond on Ge, backed by three Si, with Si₀.₇₅Ge₀.₂₅", "note": "At mid-gap HSE06 has the charge −1 when bare, and 0 with the passivant.", "HSE06": -0.83, "HISS": -1.1, "r²SCAN": -0.72}, {"member": "50%: a dangling bond on Ge, backed by two Si and one Ge, with Si₀.₅Ge₀.₅", "note": "At mid-gap HSE06 has the charge −1 when bare, and 0 with the passivant.", "HSE06": -0.7, "HISS": -0.95, "r²SCAN": -0.6}, {"member": "75%: a dangling bond on Ge, backed by two Ge and one Si, with Si₀.₂₅Ge₀.₇₅", "note": "At mid-gap HSE06 has the charge −1 when bare, and 0 with the passivant.", "HSE06": -0.6, "HISS": -0.84, "r²SCAN": -0.53}], "agreement": {"margin": 0.05, "all methods": {"on_each_member's_sign": {"agree": 3, "disagree": 0}, "on_each_pair's_order": {"agree": 3, "disagree": 0}}, "HISS against HSE06": {"on_each_member's_sign": {"agree": 3, "disagree": 0}, "on_each_pair's_order": {"agree": 3, "disagree": 0}, "mean_difference": -0.253, "mean_absolute_difference_as_percent_of_the_mean_size": 35.7, "mean_absolute_difference_in_changes_between_members_as_percent_of_their_mean_size": 13.0}, "r²SCAN against HSE06": {"on_each_member's_sign": {"agree": 3, "disagree": 0}, "on_each_pair's_order": {"agree": 3, "disagree": 0}, "mean_difference": 0.0933, "mean_absolute_difference_as_percent_of_the_mean_size": 13.1, "mean_absolute_difference_in_changes_between_members_as_percent_of_their_mean_size": 17.4}}}]}